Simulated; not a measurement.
{"formula": "Ag2ZnF5", "space_group": "Cc", "property": "a calculation that gave no result", "of": {"calculation": "a fit to the energies of spin orders", "settings": {"transition": "Curie"}}, "method": {"name": "a fit to the energies of spin orders, for the crystal as relaxed in r²SCAN", "program": "The DFT code for the ground state"}, "notes": ["The remaining notes are on the crystal's structure and ground state.", "r²SCAN can choose the wrong magnetic order, or give one to a crystal that really has none."], "caution": "The crystal's structure or ground state is in some doubt; see the notes after the results.", "structure": {"cell": {"a": 11.862, "b": 5.494, "c": 7.433, "beta": 116.28}, "sites": [["Ag", "4a", 0, 0.0047, 0], ["Ag", "4a", 0.18, 0.4784, 0.8236], ["Zn", "4a", 0.3155, 0.0116, 0.1145], ["F", "4a", 0.1269, 0.1952, 0.4358], ["F", "4a", 0.1946, 0.2744, 0.0996], ["F", "4a", 0.2946, 0.131, 0.845], ["F", "4a", 0.3782, 0.3048, 0.5863], ["F", "4a", 0.4706, 0.2189, 0.2335]], "relaxed_in": "r²SCAN", "starting_structure": "a calculated one from the Alexandria database"}, "ground_state": {"method": "r²SCAN", "program": "dft", "energy_above_hull_meV_per_atom": 39, "magnetic_order": "ferromagnetic", "kind_of_order_is_decided_in_this_method": false}, "notes_on_the_results": {"notes": ["The calculation in r²SCAN gave no ordering temperature. The couplings were to be fitted to the energies of collinear orders. 13 runs were made, in cells of up to 32 atoms, of which 6 are left out, for moments that changed their sizes or directions. The k-meshes have 50 to 100 points. That leaves too few to fix the couplings, so there are no values. Spins that turn over or change size with their order don't follow a Heisenberg model.", "The remaining notes are on the crystal's structure and ground state.", "The magnetic order is undecided, since the lowest states are too close to rank with confidence.", "Without a U, the gap in r²SCAN of a compound with moments on an open d shell can be several times too narrow."]}, "run_times": {"this_calculation": ["r²SCAN single point, 13 runs (spin-polarised): from 14 s (16 atoms, 100 k-points) to 59 s (32 atoms, 60 k-points) on 16 vCPUs (AMD EPYC), summing to 6.9 min."]}}